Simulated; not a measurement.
{"formula": "Sc2V2O7", "space_group": "Fd-3m", "property": "surface energy and band edges", "of": {"face": "(3 3 1)", "terminations": ["half a plane of O, with O at 0.22 Å beneath it as cut", "half a plane of O, with O at 0.34 Å beneath it as cut"]}, "method": {"name": "r²SCAN+U (U = 1 eV on V) on a slab", "program": "dft"}, "notes": ["The cut leaves half of one plane on each side, and a face that ends in a whole plane can have very different values.", "The cut breaks 13.7 Sc–O (2.10 to 2.33 Å) and 8.8 V–O (1.91 Å) bonds per nm², for the two new faces together.", "The slab's two sides differ, so its energy and stress are their means, and any pair of numbers is in the order of the terminations.", "With a U, the d or f electrons at a face may have several states, and no other was sought.", "The slab is bare and stoichiometric. A learned potential (PET-OMat) chose its cut.", "The remaining notes are on the crystal's structure and ground state.", "r²SCAN+U can choose the wrong magnetic order, or give one to a crystal that really has none.", "A U can give moments to a compound with one d electron that really has none, as it does the metal SrVO₃, and VO₂, whose ions really pair."], "caution": "Some of these results are doubtful; see the notes after them.", "structure": {"origin_choice": 2, "cell": {"a": 9.694}, "sites": [["Sc", "16c", 0, 0, 0], ["V", "16d", 0.5, 0.5, 0.5], ["O", "8a", 0.125, 0.125, 0.125], ["O", "48f", 0.4128, 0.125, 0.125]], "relaxed_in": "r²SCAN+U (U = 1 eV on V)", "starting_structure": "a calculated one from the Alexandria database", "slab": {"atoms": 176, "thickness_A": 17.8, "surface_cell": {"a": 6.85, "b": 15.33, "gamma": 77.1}}}, "values": {"mean_surface_energy_J_per_m2": null, "ionisation_energy_eV": null, "electron_affinity_eV": null}, "ground_state": {"method": "r²SCAN+U", "program": "dft", "energy_above_hull_meV_per_atom": 56, "magnetic_order": "ferromagnetic"}, "notes_on_the_results": {"notes": ["Those differ slightly, which adds to the error of any difference between the runs, and can by itself fail a check.", "As cut, the slab has an electric field inside, from a polar cut or from charge that passes between its sides, and it wasn't relaxed. Another termination of this face needn't have one. Such a field tilts a slab's levels, and makes its energy depend on its thickness. So its figures are unreliable, and none is given as a value.", "The remaining notes are on the crystal's structure and ground state.", "Another structure of this formula, one from the Materials Project in space group C2/m, lies 38 meV per atom below the crystal.", "The gap depends on the magnetic order: on the k-points of the final runs in r²SCAN+U, an order with opposed spins at +5.1 meV per V has a gap about 0.4 eV wider than the given order's."], "on_the_method": {"known_error": "None applies, since it gives no value."}}, "run_times": {"this_property": ["The learned potential PET-OMat, first guess at the structure, which DFT may not use (22 atoms): 8 s on 4 vCPUs (Intel Xeon).", "The learned potential PET-OMat, screening and relaxations of candidate slabs, 6 runs: from 2.8 min (at most 96 atoms, 1 face) to 13 min (at most 200 atoms, 4 faces) on 16 vCPUs (AMD EPYC), summing to 42 min.", "r²SCAN+U single point, with its SCF unconverged (66 atoms, 25 k-points, spin-polarised, cell with vacuum): 29 min on 16 vCPUs (AMD EPYC).", "r²SCAN+U single point, with its SCF unconverged (66 atoms, 64 k-points, spin-polarised, cell with vacuum): 36 min on 32 vCPUs (AMD EPYC).", "r²SCAN+U single point, 5 runs (spin-polarised, cell with vacuum): from 20 min (66 atoms, 64 k-points) to 2.5 h (110 atoms, 48 k-points) on 32 vCPUs, summing to 5.3 h.", "r²SCAN+U single point, 4 runs (22 atoms, spin-polarised): from 44 s (150 k-points) to 86 s (180 k-points) on 4 vCPUs (AMD EPYC), summing to 3.8 min.", "r²SCAN+U single point, 16 runs (spin-polarised): from 48 s (22 atoms, 160 k-points) to 41 min (176 atoms, 10 k-points, cell with vacuum) on 16 vCPUs, summing to 2.5 h.", "r²SCAN+U single point, 7 runs (spin-polarised, cell with vacuum): from 9.4 min (132 atoms, 40 k-points) to 51 min (176 atoms, 32 k-points) on 32 vCPUs (AMD EPYC), summing to 3.4 h.", "r²SCAN+U single point, out of memory (66 atoms, 64 k-points, spin-polarised, cell with vacuum): 12 s on 16 vCPUs (AMD EPYC).", "r²SCAN+U relaxation in a fixed cell, 9 runs (spin-polarised): from 98 s (22 atoms, 175 k-points, 6 steps) to 29 min (132 atoms, 8 k-points, cell with vacuum, 29 steps) on 16 vCPUs (AMD EPYC), summing to 1.9 h.", "r²SCAN+U relaxation in a fixed cell (132 atoms, 24 k-points, spin-polarised, cell with vacuum, 6 steps): 12 min on 32 vCPUs (AMD EPYC).", "r²SCAN+U single point with band energies, 2 runs (22 atoms, bands at 1 k-point, spin-polarised): 10 s (3×3×3 k-mesh) and 14 s (5×5×5 k-mesh) on 4 vCPUs (AMD EPYC).", "HSE06 single point with band energies (22 atoms, 3×3×3 k-mesh, bands at 1 k-point, spin-polarised): 13 s on 16 vCPUs (AMD EPYC).", "Together these used 392 vCPU-hours.", "These runs were for 8 cuts of its faces together."]}}